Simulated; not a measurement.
{"formula": "BaTeF6", "space_group": "Fdd2", "property": "piezoelectric response", "method": {"name": "r²SCAN, from the Berry phases and stresses of strained cells, the Born charges and the vibrations at Γ, at 0 K", "program": "dft", "known_error": "In our tests of r²SCAN on three crystals like wurtzite, d₃₃ was 2 to 20% from the measured one, and a soft crystal's coefficients, or those whose electrons' and atoms' parts largely cancel, can be much further off."}, "notes": ["The coefficients are the independent ones of one domain, in Voigt's notation, with x along a and y in the plane of a and b. e is for a held strain, and d for a free crystal. Both change sign in the inverted crystal.", "The values leave out spin–orbit coupling.", "The remaining notes are on the crystal's structure and ground state.", "The gap of a halide in r²SCAN is typically 25 to 35% too narrow, by our tests.", "With spin–orbit coupling a gap in r²SCAN is usually too narrow, so it needn't be nearer the real one than the gap without."], "caution": "The crystal's structure or ground state is in some doubt; see the notes after the results.", "values": {"largest_longitudinal_e_C_per_m2": 0.75, "largest_longitudinal_d_pC_per_N": 18.4, "largest_shear_d_pC_per_N": 15.9, "size_of_hydrostatic_d_pC_per_N": 15.2, "largest_longitudinal_g_mV_m_per_N": 228, "largest_thickness_coupling_k2_percent": 15.7, "largest_shear_thickness_coupling_k2_percent": 5.7, "largest_clamped_film_e31f_C_per_m2": 0.31, "largest_harvesting_figure_GPa": 1.3, "e_C_per_m2": {"e15": 0.17, "e24": -0.02, "e31": 0.36, "e32": 0.19, "e33": 0.75}, "d_pC_per_N": {"d15": 7.9, "d24": -1.4, "d31": -1.3, "d32": -1.9, "d33": 18.4}, "elastic_constants_GPa": {"C11": 68.0, "C12": 16.6, "C13": 26.1, "C22": 79.4, "C23": 19.7, "C33": 44.7, "C44": 18.0, "C55": 20.8, "C66": 11.2}}, "structure": {"cell": {"a": 15.105, "b": 15.254, "c": 8.956}, "sites": [["Ba", "16b", 0.0766, 0.116, 0], ["Te", "16b", 0.1061, 0.1433, 0.5613], ["F", "16b", 0.0053, 0.1584, 0.7067], ["F", "16b", 0.0186, 0.3932, 0.7512], ["F", "16b", 0.0848, 0.2657, 0.4949], ["F", "16b", 0.0831, 0.4482, 0.4594], ["F", "16b", 0.0901, 0.4572, 0.9697], ["F", "16b", 0.1096, 0.2992, 0.9553]], "relaxed_in": "r²SCAN", "starting_structure": "a measured one from the Crystallography Open Database"}, "ground_state": {"method": "r²SCAN", "program": "dft", "energy_above_hull_meV_per_atom": 0, "magnetic_order": "none"}, "notes_on_the_results": {"notes": ["The longitudinal e is largest in size along c, at +0.75 C/m². Of that, −0.26 comes from the electrons with the atoms held, and +1.01 from the atoms' shifts.", "A plate's most nearly longitudinal thickness vibration has a coupling k² of up to 15.7%, with the plate's normal along c. Along it, the static permittivity with the cell held is 7.6, and the stiffness against stretching is 45 GPa. A shear thickness vibration's k² is up to 5.7%, with the normal along (x, y, z) = (0.00, 0.56, 0.83). Its motion is along (x, y, z) = (0.00, 0.73, −0.68), with an e of 0.29 C/m² in size and a stiffness at zero field of 19.4 GPa. The static permittivity along that normal is 8.0.", "In a film that its substrate holds in the plane, the transverse coefficient e₃₁,f, which is the charge on its faces for a stretch in the plane, is up to 0.31 C/m² in size, with the film's normal along (x, y, z) = (0.00, 0.80, 0.60). With that normal, e₃₁,f is +0.31 C/m² for a stretch along (x, y, z) = (0.00, −0.60, 0.80), against +0.08 for one across that. Of the +0.31, −0.01 comes from the electrons with the atoms held, and +0.32 from the atoms' shifts. The harvesting figure e₃₁,f²/ε is up to 1.3 GPa, with the normal along (x, y, z) = (0.00, 0.80, 0.60), where the film's relative permittivity is 8.6.", "In size, the largest longitudinal d is 18.4 pC/N, along c. The largest voltage coefficient g of a plate with electrodes on its faces, which is d over the free crystal's permittivity, both along its normal, is 228 mV m/N, along c. The largest shear coefficient of any cut is 15.9 pC/N in size, with the field along (x, y, z) = (0.00, 0.57, 0.82), and the shear in a plane that contains the field. The hydrostatic coefficient, which is the polarisation that an equal pressure on all sides gives, is 15.2 pC/N in size. For a field along the polar axis, in whichever sense gives the larger result, the least of the three principal strain coefficients is −1.9 pC/N.", "The remaining notes are on the crystal's structure and ground state.", "The ground state's band edges weren't searched for again with spin–orbit coupling, so its gap with that may be too wide."]}, "run_times": {"this_property": ["r²SCAN DFPT Γ-point phonons, permittivity and Born charges with their ground state (32 atoms, 3×3×3 k-mesh, further k-points of its own for the field's response): 2.1 min on 16 vCPUs (AMD EPYC).", "r²SCAN single point with Berry-phase polarisation, 7 runs (32 atoms, 3×3×3 k-mesh): 32 to 39 s each on 4 vCPUs (AMD EPYC), summing to 4.4 min.", "Together these used 51 vCPU-minutes."]}}